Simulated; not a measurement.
{"formula": "Pt7AlSi2", "space_group": "I4/mmm", "property": "optical response and colour of a metal", "method": {"name": "r²SCAN", "program": "dft", "known_error": "In our tests on 21 metals, its reflectance near 633 nm missed the measured one by 4 percentage points in the median, but by 19 to 28 in copper, TiN and AuAl₂, and in an earlier test by 38 in VN."}, "notes": ["The spectrum is that of independent particles, without local fields or spin–orbit coupling. The free electrons' damping isn't calculated, but taken as 0.1 eV. The transitions between bands are smeared by 0.1 eV, and their lifetimes, which would smooth peaks and dips, are left out.", "A reflectance is a flat surface's at normal incidence, and the colour is that of its mirror reflection in daylight. They and ε are means over polarisations. The film is free-standing and has that mean ε, and the sunlight is AM1.5G. The sphere is far smaller than the wavelength, and a value for a range is a mean over photon energy.", "The lowest plasmon is taken as the first energy at which ε₁ rises through zero with an ε₂ under 2, or under 5 if that zero is sharp. The strongest peak of energy loss can lie far higher. Over 8 eV ε₁ often grazes zero, so the plasmon can be many eV wide, and another zero could have counted. Its energy hasn't been tested against measurement."], "structure": {"cell": {"a": 3.955, "c": 19.4}, "sites": [["Pt", "2a", 0, 0, 0], ["Pt", "4d", 0, 0.5, 0.25], ["Pt", "8g", 0, 0.5, 0.1009], ["Al", "2b", 0, 0, 0.5], ["Si", "4e", 0, 0, 0.1734]], "relaxed_in": "r²SCAN", "starting_structure": "a guess, made by putting other elements into another crystal's structure, and relaxing or resizing it with learned potentials"}, "values": {"unscreened_plasma_energy_of_free_electrons_eV": 4.14, "least_unscreened_plasma_energy_over_polarisations_eV": 3.98, "polarisation_of_plasmon_and_onset": "along c", "lowest_plasmon_eV": 19.72, "interband_onset_eV": null, "reflectance_percent": {"450 nm": 58, "550 nm": 60, "633 nm": 58, "650 nm": 58}, "permittivity_at_633_nm": {"ε1": -0.31, "ε2": 26}, "interband_ε2": {"0.5 eV": 53, "0.75 eV": 64, "1 eV": 32, "1.25 eV": 27, "1.5 eV": 38, "2 eV": 26, "3 eV": 14, "5 eV": 6.9}, "plasmonic_quality_−ε1/ε2_at_633_nm": 0.01, "colour_CIELAB": {"L*": 81, "a*": -1, "b*": 1, "C*": 2}, "sunlight_absorbed_by_an_opaque_piece_percent": 39, "daylight_through_a_10_nm_film_percent": 17, "width_of_hyperbolic_range_eV": 0.0, "absorption_of_a_small_sphere_in_water_um2_per_um3": {"400 to 700 nm": 13, "700 to 1350 nm": 4.2}, "mean_interband_ε2_from_800_to_2500_nm": 42}, "ground_state": {"method": "r²SCAN", "program": "dft", "energy_above_hull_meV_per_atom": 10, "magnetic_order": "none"}, "notes_on_the_results": {"notes": ["The free electrons' plasma energy is 4.14 eV (4.0 across c and 4.4 along c). The plasmon is given for light polarised along c, where the crystal conducts best. That polarisation's ε₁ first rises through zero at 1.09 eV, but with an ε₂ of 20 that is too damped to count as a plasmon. The lowest zero that is sharp, or has little loss, is the plasmon at 19.72 eV.", "Up to 8 eV, the mean ε₂ of the transitions between bands has local peaks of 66 at 0.7 eV and 38 at 1.5 eV. For light polarised along c, the ε₂ of the transitions between bands is already over 1 at 0.3 eV, the lowest energy that is looked at, so no onset is given. A clear window, in which it stays under 1 just above the plasmon, is looked for only where the plasmon lies under 5 eV.", "At 633 nm, by axis, ε is 0.55 + 26i across c and −2.0 + 25i along c.", "The absorption of a small sphere of it in water has no strong, clear peak between 0.5 and 5 eV, but rises to 60 μm² per μm³ by 5 eV. The sphere's plasmon needs ε₁ near −3.5 and a small ε₂.", "From 6.56 eV to 7.42 eV, ε₁ is negative for one polarisation and positive for another, and that is the widest of several such stretches. But to count as hyperbolic it has to be larger in size than ε₂ in both, and no such range is 0.05 eV wide. Within that stretch it comes nearest at 7.12 eV, where ε is 0.53 + 5.6i across c and −0.52 + 5.6i along c."]}, "run_times": {"this_property": ["r²SCAN single point with independent-particle optics (10 atoms, 512 k-points, 152 bands, k·p interpolation between the k-points): 2.3 min on 4 vCPUs (AMD EPYC)."]}}